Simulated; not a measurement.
{"formula": "Bi2SeSI2", "space_group": "Pm", "property": "relaxed structure and formation energy", "method": {"name": "r²SCAN+rVV10", "program": "dft", "known_error": "On layered crystals in our tests, it missed measured formation enthalpies by 0.08 eV per atom and volumes by 1.9% on average. Its competing phases and elements may have used any of our builds. Put on one zero, their energies agreed within 0.13 meV per atom in nine of ten, but about one magnetic run in fifty ended in another state."}, "notes": ["A learned potential took the relaxation's first steps, and DFT finished it. No distortion of lower symmetry was looked for, except any that an order of spins or orbitals brings, so the crystal may be unstable against one.", "The values with spin–orbit coupling rest on a further run, with no atom moved. All the others leave it out. In our tests on four compounds of Pb, formation energies lay 0.12 eV per atom below measured enthalpies on average without the coupling, and 0.03 below with it.", "The hull is built from a list of measured and predicted phases of these elements, in the same method. Most of those were relaxed by a learned potential and then loosely by DFT, which in a few left the potential's cell as it was.", "Without spin–orbit coupling, which lowers free atoms of Tl, Pb, Bi and Po, the cohesive energy is too high.", "A label such as Bi1 counts that element's sites, in the structure's order.", "Our list of phases has no other structure of this formula, so none was compared.", "Without spin–orbit coupling, the gap in r²SCAN+rVV10 of a compound of Pb, Bi or Po can be far wider than the real one, as it is in PbTe and Bi₂Te₃.", "With spin–orbit coupling a gap in r²SCAN+rVV10 is usually too narrow, so it needn't be nearer the real one than the gap without."], "structure": {"cell": {"a": 6.788, "b": 4.186, "c": 7.468, "beta": 92.93}, "sites": [["Bi", "1a", 0, 0, 0], ["Bi", "1b", 0.0352, 0.5, 0.4392], ["Se", "1a", 0.2659, 0, 0.2984], ["S", "1b", 0.7983, 0.5, 0.1418], ["I", "1a", 0.7343, 0, 0.6118], ["I", "1b", 0.2989, 0.5, 0.8273]], "relaxed_in": "r²SCAN+rVV10", "before_relaxation": {"source": "a calculated one from the Open Quantum Materials Database", "space_group": "Pm", "cell": {"a": 7.524, "b": 4.249, "c": 7.557, "beta": 93.89}, "sites": [["Bi", "1a", 0, 0, 0], ["Bi", "1b", 0.017, 0.5, 0.4403], ["Se", "1a", 0.2305, 0, 0.3115], ["S", "1b", 0.8147, 0.5, 0.1321], ["I", "1a", 0.7476, 0, 0.6163], ["I", "1b", 0.268, 0.5, 0.8256]]}}, "values": {"formation_energy_eV_per_atom": -0.474, "energy_above_hull_meV_per_atom": 22, "cohesive_energy_eV_per_atom": 2.77, "band_gap_eV": 1.67, "gap_is_direct": false, "least_direct_gap_eV": 1.9, "density_g_per_cm3": 6.13, "volume_Å3_per_atom": 35.32, "magnetic_order": "none", "formation_energy_with_spin_orbit_eV_per_atom": -0.373, "band_gap_with_spin_orbit_eV": 0.87, "least_direct_gap_with_spin_orbit_eV": 1.04, "dimensions_of_bonding": 2, "is_polar": true, "nearest_neighbours_Å": {"Bi–S": 2.67, "Bi–Se": 2.8, "Bi–I": 3.23}, "neighbours": {"Bi1": "2 S at 2.74 Å, 1 Se at 2.80 Å and 3 I (2 at 3.23 and 1 at 3.33 Å) [BiS₂SeI₃ octahedron, angles 81 to 99°]", "Bi2": "1 S at 2.67 Å, 2 Se at 2.85 Å and 3 I (2 at 3.24 and 1 at 3.33 Å) [BiSSe₂I₃ octahedron, angles 81 to 95°]", "Se": "3 Bi (1 at 2.80 and 2 at 2.85 Å)", "S": "3 Bi (1 at 2.67 and 2 at 2.74 Å)", "I1": "3 Bi (2 at 3.24 and 1 at 3.33 Å)", "I2": "3 Bi (2 at 3.23 and 1 at 3.33 Å)"}, "shortest_distances_of_other_pairs_Å": {"Bi–Bi": 3.89}, "lowest_mixture_of_other_formulas": [{"formula": "BiSI", "space_group": "Pnma", "share_of_atoms": 0.5, "formation_energy_eV_per_atom": -0.501, "structure_is_from": "the Materials Project"}, {"formula": "BiSeI", "space_group": "Pnma", "share_of_atoms": 0.5, "formation_energy_eV_per_atom": -0.492, "structure_is_from": "the Materials Project"}], "energy_above_that_mixture_meV_per_atom": 22}, "notes_on_the_results": {"notes": ["Through its 1 Se, 2 S and 3 I, Bi1 shares edges with 6 Bi. Through its 2 Se, 1 S and 3 I, Bi2 shares edges with 6 Bi.", "The strongest bonds, judged by their lengths, form layers, and the shortest contact between those is Se–I at 3.85 Å.", "The formation energy is relative to rhombohedral Bi, trigonal Se, orthorhombic S₈ and solid I₂.", "No moments survive from a start with parallel spins.", "The band gap is indirect, from a point near k = (0, 0.1, 0.46) to the zone-boundary point k = (0.5, 0, 0). The least direct gap lies at the zone-boundary point k = (0.5, 0, 0). Here k is in the reciprocal axes of the conventional cell."]}, "run_times": {"relaxation_and_ground_state": ["The learned potential PET-MAD, first guess at the structure, which DFT may not use (6 atoms): 11 s on 4 vCPUs (Intel Xeon).", "r²SCAN+rVV10 single point, 2 runs (6 atoms): 6 s (32 k-points) and 12 s (48 k-points, spin-polarised) on 4 vCPUs (AMD EPYC).", "r²SCAN+rVV10 relaxation (6 atoms, 48 k-points, 10 steps): 28 s on 4 vCPUs (AMD EPYC).", "r²SCAN+rVV10 relaxation (6 atoms, 180 k-points, 6 steps): 20 s on 16 vCPUs (AMD EPYC).", "r²SCAN+rVV10 single point with band energies, 2 runs (6 atoms, 48 k-points): 14 s (bands at 42 k-points) and 15 s (bands at 102 k-points) on 4 vCPUs (AMD EPYC).", "r²SCAN+rVV10+SOC single point with band energies, 2 runs (6 atoms, 32 k-points): 9 s (bands at 14 k-points) and 9 s (with a search for the band edges over many further k-points) on 16 vCPUs.", "Together these used 16 vCPU-minutes."]}}